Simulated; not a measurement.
{"formula": "PbTe", "space_group": "Fm-3m", "property": "refractive index and optical absorption", "method": {"name": "r²SCAN+rVV10 by independent particles, moved to HSE06's gap, without excitons, local fields, phonons or spin–orbit coupling", "program": "dft", "known_error": "In our test on PbTe, whose gap spin–orbit coupling nearly closes, this method falsely made it a solar cell of 28% efficiency."}, "notes": ["If p, d or f levels of Pb and Te form a band edge, spin–orbit coupling mixes them, which can brighten a weak or forbidden transition, though not one that parity forbids.", "The onsets share the error of HSE06's gap. In our tests on 56 compounds of Tl, Pb or Bi, HSE06 without spin–orbit coupling missed the measured gap by 0.5 eV on average, and was usually too wide.", "The remaining notes are on the crystal's structure and ground state.", "The ground state's two gaps alone don't show whether spin–orbit coupling has inverted the bands.", "Without spin–orbit coupling, the gap in r²SCAN+rVV10 of a compound of Pb, Bi or Po can be far wider than the real one, as it is in PbTe and Bi₂Te₃.", "With spin–orbit coupling a gap in r²SCAN+rVV10 is usually too narrow, unless the bands are inverted, so it needn't be nearer the real one than the gap without."], "caution": "Some of these results are doubtful; see the notes after them.", "structure": {"cell": {"a": 6.49}, "sites": [["Pb", "4a", 0, 0, 0], ["Te", "4b", 0.5, 0.5, 0.5]], "relaxed_in": "r²SCAN+rVV10", "starting_structure": "a guess, made by putting other elements into a known structure and scaling its cell"}, "values": {"refractive_index_at_long_wavelengths": 4.7, "electronic_permittivity": 22.1, "refractive_index_at_589_nm": 8.18, "abbe_number": null, "onset_of_direct_absorption_at_1_per_μm_eV": 1.37, "onset_above_band_gap_eV": 0.22, "onset_of_direct_absorption_at_10_per_μm_eV": 1.66, "direct_absorption_at_589_nm_per_μm": 71, "efficiency_of_an_ideal_solar_cell_0.5_μm_thick_by_direct_absorption_percent": 27.7}, "measured": ["The measured electronic permittivity is 33, from the infrared refractive index (quoted by Egerton, thesis, 1968).", "Measured: electronic permittivity 34.3 (8e+18 carriers per cm³, 300 K, p-type, infrared reflectivity).", "Measured: electronic permittivity 32.6 (rock-salt).", "Measured: electronic permittivity 33 (cubic).", "Measured: refractive index 5.48 (at 18520 nm).", "Measured: refractive index 5.5 (infrared).", "Measured: refractive index 5.67 (n_infinity, electronic long-wavelength limit)."], "ground_state": {"method": "r²SCAN+rVV10", "program": "dft", "energy_above_hull_meV_per_atom": 0, "magnetic_order": "none"}, "notes_on_the_results": {"notes": ["Spin–orbit coupling takes much of HSE06's gap, so this spectrum, which lacks it, may be far from the real one.", "Every transition is moved up by 0.13 eV, which makes the least direct gap 1.15 eV, as in HSE06. That is also its band gap.", "The transition across r²SCAN+rVV10's least direct gap, at L, is weak: its Kane energy 2|p|²/m is 0.62 eV, as a mean over polarisations. The first transition at that point whose mean Kane energy is 1 eV or more lies 0.42 eV higher.", "Up to 8 eV, the mean ε₂, smoothed by 0.1 eV, has peaks of 76 at 2.3 eV, 4.8 at 6.6 eV and 5.3 at 7.2 eV.", "Light of 589 nm lies above the direct gap, so the index there is the real part of a complex one, which we haven't tested and which can change fast with the wavelength. The index doesn't rise from 656 nm to 486, where it is 7.59 and 4.32, so it has no Abbe number.", "Sunlight (AM1.5G) offers 42.5 mA/cm² above the band gap of 1.15 eV, of which a film 500 nm thick on a mirror, with no reflection at its front, absorbs 35.4. With only the radiative loss of a perfect absorber with that gap, a film's efficiency would be 27.7%.", "Spin–orbit coupling, which is left out, narrows the least direct gap by 0.96 eV, and may move the onsets by as much. A solar cell's efficiency could be far from this one.", "Spin–orbit coupling may invert these bands, which would make this spectrum's edge false.", "The remaining notes are on the crystal's structure and ground state.", "The crystal's relaxation began in space group R3m with 2 atoms in the primitive cell, and ended within 0.03 Å of the higher symmetry of space group Fm-3m.", "The crystal's strongest bonds, judged by their lengths, formed layers before its relaxation, and now form a three-dimensional network."]}, "run_times": {"this_property": ["HSE06 single point with band energies (2 atoms, 6×6×6 k-mesh, bands at 1 k-point): 6 s on 16 vCPUs (AMD EPYC).", "r²SCAN+rVV10 single point with independent-particle optics (2 atoms, 6×6×6 k-mesh, 28 bands, k·p interpolation between the k-points): 14 s on 4 vCPUs (AMD EPYC).", "r²SCAN+rVV10 single point with independent-particle optics (2 atoms, 6×6×6 k-mesh, 1 k-point for the optics, 5 empty bands): 7 s on 4 vCPUs (AMD EPYC).", "Together these used 3.0 vCPU-minutes."]}}